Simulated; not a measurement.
{"formula": "La2SiO4Se", "space_group": "Pbcm", "property": "vacancy", "of": {"defect": "Se vacancy", "charge": 0}, "method": {"name": "r²SCAN supercell, relaxed in a fixed cell", "program": "dft", "known_error": "In 25 pure metals the vacancy's energy was 0.3 eV from the measured one on average and up to 1.1 eV off, and five vacancies other than O's in compounds with a gap were 0.2 to 1.1 eV too low; no alloy or metallic compound was checked, and of magnetic compounds only two oxides, whose O vacancies were 0.3 and 0.9 eV too high."}, "notes": ["It is in a supercell of 128 atoms that repeats every 13.4 Å.", "In the compound the chemical potential of Se is at most its element's, and wherever it is lower, the vacancy costs less by as much.", "Only the neutral defect was calculated, though in a crystal with a gap a charged one may cost less.", "The remaining notes are on the crystal's structure and ground state.", "The gap in r²SCAN is typically 20 to 30% too narrow, by our tests."], "values": {"formation_energy_with_its_atom_put_in_its_element_eV": 4.62, "the_same_with_no_atom_moved_eV": 4.68, "element_as": "trigonal Se (space group P3_121)", "change_of_net_moment_muB": 0.0}, "structure": {"cell": {"a": 6.303, "b": 7.346, "c": 11.221}, "sites": [["La", "4c", 0.1067, 0.25, 0], ["La", "4d", 0.3754, 0.5381, 0.25], ["Si", "4c", 0.6114, 0.25, 0], ["O", "8e", 0.2341, 0.5789, 0.0325], ["O", "8e", 0.4529, 0.2313, 0.6154], ["Se", "4d", 0.0803, 0.8989, 0.25]], "relaxed_in": "r²SCAN", "starting_structure": "a calculated one from the Materials Project"}, "ground_state": {"method": "r²SCAN", "program": "dft", "energy_above_hull_meV_per_atom": 0, "magnetic_order": "none"}, "notes_on_the_results": {"notes": ["Relaxing moves the nearest atoms: 5 La by 0.01 Å outwards on average; 8 O by 0.03 Å inwards on average; 2 Si by 0.03 Å inwards.", "The crystal's gap in r²SCAN is 2.89 eV, and the vacancy leaves 2.0 electrons in it, about 2.0 eV above the valence band.", "A learned potential (PET-OMat) gave DFT its first guess. It also pushed the atoms around this vacancy to look for other minima, and the lowest that it reached in that way led DFT to the same energy as another starting structure."]}, "run_times": {"this_property": ["The learned potential PET-OMat, relaxations of a supercell with a vacancy (127 atoms, 1 defect position): 2.2 min on 16 vCPUs (AMD EPYC).", "r²SCAN relaxation in a fixed cell, 3 runs (4 k-points): from 25 s (128 atoms, 5 steps) to 1.8 min (127 atoms, 7 steps) on 16 vCPUs, summing to 4.0 min.", "r²SCAN single point, 6 runs (127 atoms): from 47 s to 3.0 min (both of those: 4 k-points, spin-polarised) on 16 vCPUs, summing to 9.2 min.", "r²SCAN single point, 2 runs (32 atoms): 49 s (32 k-points) and 63 s (16 k-points) on 4 vCPUs.", "Together these used 4.2 vCPU-hours.", "Its runs, timed or not, include those on the perfect crystal, but not any shared ones behind its element's energy."]}}